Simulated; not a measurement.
{"formula": "Cs2TaNiSe4", "space_group": "C2/c", "property": "band gap", "method": {"name": "HSE06, without phonons or spin–orbit coupling, but for the values that name the coupling", "program": "dft", "known_error": "In our tests on 44 magnetic insulators of 3d metals, HSE06 missed the measured gap, mostly an edge of absorption, by 0.7 eV on average, and was usually too wide."}, "notes": ["HSE06's band edges were sought on its k-mesh, at points where the ground state's bands lie at or near their edges, and where its own levels pointed to a narrower gap. So a place that symmetry doesn't fix is usually taken from those bands, and is only rough.", "HSE06 can open a false gap in a magnetic chalcogenide, pnictide or intermetallic compound of V, Cr, Fe, Co or Ni that is really a metal, or make a real gap far too wide: in one of our tests three times the measured one.", "That is with the moments along c, and is only an estimate, since a magnet's band edges may be other states in the two methods.", "Coordinates of k are in the reciprocal axes of the conventional cell.", "The remaining notes are on the crystal's structure and ground state.", "r²SCAN's large moments can open a gap in a chalcogenide or pnictide of Fe, Co or Ni that is really a metal, as FeSe is, though a real gap may also be over twice as wide.", "r²SCAN+rVV10 can choose the wrong magnetic order, or give one to a crystal that really has none."], "caution": "The crystal's structure or ground state is in some doubt; see the notes after the results.", "values": {"band_gap_eV": 2.44, "gap_type": "direct", "valence_top_at": "near k = (0.24, 0.52, 0.03)", "conduction_bottom_at": "near k = (0.24, 0.52, 0.03)", "least_direct_gap_eV": 2.44, "band_gap_with_spin_orbit_eV": 2.43}, "structure": {"cell": {"a": 14.304, "b": 5.765, "c": 14.428, "beta": 118.52}, "sites": [["Cs", "8f", 0.1806, 0.1413, 0.1059], ["Ni", "4e", 0, 0.3889, 0.25], ["Ta", "4e", 0, 0.894, 0.25], ["Se", "8f", 0.0438, 0.3582, 0.6431], ["Se", "8f", 0.1465, 0.144, 0.3598]], "relaxed_in": "r²SCAN+rVV10", "starting_structure": "a calculated one, made by putting other elements into a structure from the Materials Project or the Crystallography Open Database and relaxing it with the learned potential PET-OMat"}, "ground_state": {"method": "r²SCAN+rVV10", "program": "dft", "energy_above_hull_meV_per_atom": 9, "band_gap_eV": 0.65, "band_gap_with_spin_orbit_eV": 0.64, "magnetic_order": "ferromagnetic", "kind_of_order_is_decided_in_this_method": false}, "notes_on_the_results": {"notes": ["Both edges belong to the minority spin.", "The valence bands are as high at the zone-boundary point k = (0.5, 0.5, 0), to within 0.01 eV.", "The gap with spin–orbit coupling is HSE06's, less the 0.01 eV that the coupling takes from the gap in r²SCAN+rVV10 on this structure.", "The remaining notes are on the crystal's structure and ground state.", "The crystal's relaxation began in space group Fddd with 16 atoms in the primitive cell, and didn't keep that symmetry.", "The magnetic order is undecided, since the lowest states are too close to rank with confidence."]}, "run_times": {"this_property": ["HSE06 single point with band energies (16 atoms, 18 k-points, bands at 9 k-points, spin-polarised): 86 s on 32 vCPUs (Intel Xeon)."]}}